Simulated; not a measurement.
{"material": "amorphous B₆₀H₃₄Si₆ at 1.976 g/cm³", "family": "covalent amorphous films", "design": {"base": "B", "second": "H", "second_percent": 34, "third": "Si", "third_percent": 6, "fourth": null, "fourth_percent": 0, "packing": 97}, "nominal_atomic_percent": {"B": 60.0, "H": 34.0, "Si": 6.0}, "method": "One cell of this glass, which learned potentials quenched from the melt and DFT then relaxed. One cell's values scatter about the glass's. Springs hindered gas molecules from forming while it was hot, and where there is Si they also hinder any O from bonding to C or H. The density is an input. So fast a quench leaves far more dangling bonds than a real film has, and the composition may really crystallise or unmix. VASP then calculated the cells in r²SCAN+rVV10 at one k-point, without spin. A cell counts as relaxed if no force is over 0.15 eV/Å. A learned potential proposes how the ions follow a strain or a field, and directions in which it slides are pinned. That can leave one cell's modulus a fifth too high. The moduli are Voigt's averages, an upper bound. Neighbours are counted within 0.4 Å of the sum of their covalent radii but not across four-membered rings, and their means are over the atoms other than hydrogen. The mean bond length averages each kind of bond's median, and leaves out bonds to hydrogen. The formation energy is from the elements' crystals and molecules, whose runs had their own cutoff and k-meshes, with no correction. The electrons' responses are plain r²SCAN's. The spectrum is of independent electrons on a finer mesh, with the empty bands raised by HSE06's shift. The index is at 633 nm, from ε∞ in a finite field, with that spectrum's dispersion. A defect's absorption can pull a cell's index below √ε∞.", "check_against_measurements": {"summary": "Against measurements on deposited films, at their measured densities, this method's mean error, and its root-mean-square error in a change, were: Young's modulus 15% high and 31% (9 cases, and 4 with no value); index 31% high and 76% (10 cases, and 7 with no value); dielectric constant κ 4% low and 23% (13 cases, and 1 with no value). Over amorphous materials of all sorts, they were 1% high and 2% for 50 bond lengths, and 1% high and 13% for 53 coordination numbers. The index did no better than predicting no change. No formation energy or thermal conductivity was compared.", "properties": {"Young's modulus": {"bar": "missed, with an error in a change of 31%, against a bar of 22% and 143% for predicting no change", "least_change_taken_as_resolved": "37%"}, "dielectric constant κ": {"bar": "missed, with an error in a change of 23%, against a bar of 15% and 40% for predicting no change", "least_change_taken_as_resolved": "27%"}, "mean bond length": {"bar": "missed, with an error in a change of 2.7% among films, against a bar of 2% and 22% for predicting no change", "least_change_taken_as_resolved": "4%"}, "mean coordination number": {"bar": "missed, with an error in a change of 13% (15% among films), against a bar of 10% and 69% for predicting no change", "least_change_taken_as_resolved": "17%"}}, "failed": {"refractive index": "an error in a change of 76%, against a bar of 3.5% and 18% for predicting no change"}}, "atoms_in_the_cell": {"B": 79, "H": 45, "Si": 8}, "density_g_per_cm3": 1.976, "mean_coordination": 5.885, "mean_bond_length_angstrom": 1.801, "formation_energy_ev_per_atom": 0.098, "pressure_gpa": 7.569, "static_dielectric_constant": 9.31, "refractive_index": 3.026, "electronic_dielectric_constant": 7.329, "hse06_gap_between_levels_at_gamma_ev": 1.502, "failures": ["It gave no elastic constants. The learned potential, which proposes the ions' moves, kept sliding into other minima."], "structure_from_the_learned_potential": {"cubic_cell_side_angstrom": 9.812, "positions_angstrom": {"B": [[3.764, 2.724, 5.639], [4.618, 1.792, 6.864], [9.54, 4.704, 8.428], [8.182, 1.969, 9.561], [4.004, 3.512, 4.065], [8.684, 8.768, 4.307], [4.565, 0.242, 4.083], [4.446, 7.541, 5.804], [8.933, 4.702, 1.399], [3.726, 7.603, 1.795], [9.406, 7.385, 3.472], [5.52, 7.83, 2.24], [5.598, 8.431, 6.708], [2.262, 9.179, 5.729], [4.219, 4.26, 0.601], [2.553, 7.789, 3.027], [6.755, 4.4, 4.461], [5.683, 4.578, 7.261], [2.984, 9.294, 4.025], [1.624, 0.444, 4.384], [6.458, 1.827, 6.445], [4.848, 1.969, 3.84], [0.7, 8.599, 6.646], [7.929, 3.352, 0.798], [7.096, 4.634, 6.152], [1.204, 3.914, 9.141], [5.461, 5.486, 0.415], [0.265, 3.252, 7.745], [4.242, 4.451, 5.701], [0.18, 5.147, 0.183], [3.004, 7.278, 0.063], [6.503, 8.695, 1.016], [0.408, 2.188, 1.729], [3.542, 8.882, 0.474], [3.831, 5.92, 0.7], [1.61, 7.241, 5.863], [0.793, 0.337, 5.91], [4.966, 6.317, 1.909], [8.572, 1.861, 1.371], [0.065, 1.271, 0.161], [9.66, 9.142, 2.983], [4.835, 9.202, 1.513], [9.668, 0.387, 4.427], [7.108, 3.357, 7.255], [2.188, 6.51, 4.344], [5.734, 5.47, 5.521], [4.212, 3.453, 7.163], [1.139, 2.135, 8.71], [3.064, 7.825, 4.853], [0.764, 3.897, 1.347], [4.615, 0.922, 2.317], [5.185, 9.252, 9.573], [4.139, 6.578, 8.75], [1.476, 2.486, 0.497], [5.723, 5.866, 8.44], [5.621, 2.787, 7.835], [7.513, 3.087, 5.585], [0.902, 8.036, 2.284], [1.122, 6.608, 3.089], [5.09, 4.827, 4.104], [3.898, 8.281, 8.769], [0.51, 6.343, 4.693], [6.783, 8.578, 9.086], [6.053, 7.174, 5.522], [9.297, 1.858, 8.331], [5.052, 1.348, 5.347], [6.483, 2.131, 4.532], [1.705, 9.407, 2.848], [6.592, 6.659, 1.438], [5.479, 7.791, 8.259], [9.009, 3.264, 2.211], [9.385, 7.589, 5.567], [5.688, 3.386, 3.482], [7.646, 7.444, 0.191], [7.064, 7.03, 8.4], [9.059, 9.293, 5.894], [8.297, 4.747, 9.61], [7.033, 5.825, 9.608], [8.369, 3.358, 8.36]], "H": [[3.631, 1.446, 1.887], [3.053, 3.69, 3.37], [7.43, 9.491, 8.468], [8.125, 5.289, 6.386], [2.036, 1.536, 8.215], [9.071, 1.472, 4.235], [2.757, 5.5, 4.283], [7.209, 1.334, 9.407], [1.963, 0.318, 1.967], [7.155, 1.373, 3.92], [3.223, 5.131, 5.964], [4.81, 5.681, 3.144], [0.756, 7.985, 1.123], [1.171, 5.718, 2.364], [8.767, 3.302, 3.379], [7.626, 5.04, 3.806], [8.963, 1.01, 7.587], [5.608, 1.526, 1.551], [2.202, 4.482, 8.896], [8.796, 7.601, 0.418], [0.813, 3.232, 4.587], [2.586, 2.211, 0.764], [5.634, 2.533, 8.985], [9.015, 9.538, 2.096], [0.216, 0.092, 0.176], [1.651, 4.29, 2.011], [0.94, 1.357, 6.45], [9.64, 5.611, 7.657], [2.611, 2.48, 5.713], [8.659, 2.879, 5.441], [0.61, 3.384, 6.619], [7.876, 1.163, 2.002], [5.219, 0.549, 9.146], [7.505, 8.993, 3.98], [0.121, 5.243, 4.921], [1.858, 7.217, 9.635], [6.707, 3.511, 0.804], [0.71, 8.532, 7.834], [0.637, 6.218, 0.271], [2.728, 9.729, 0.422], [3.298, 3.732, 7.836], [3.17, 8.895, 7.996], [3.716, 3.648, 9.551], [2.18, 1.569, 4.249], [7.236, 9.461, 1.533]], "Si": [[3.987, 9.716, 6.651], [0.732, 2.156, 3.608], [7.757, 6.916, 6.526], [7.208, 9.787, 6.769], [8.145, 6.124, 2.535], [3.14, 6.473, 6.992], [5.803, 8.414, 4.052], [5.395, 3.142, 1.623]]}}, "structure_relaxed_by_dft": {"cubic_cell_side_angstrom": 9.812, "positions_angstrom": {"B": [[3.675, 2.775, 5.789], [4.605, 1.793, 6.895], [9.527, 4.713, 8.496], [8.18, 1.958, 9.576], [4.032, 3.395, 4.175], [8.731, 8.774, 4.327], [4.566, 0.266, 4.068], [4.518, 7.441, 5.75], [8.872, 4.676, 1.451], [3.667, 7.667, 1.694], [9.421, 7.389, 3.416], [5.41, 7.828, 2.204], [5.615, 8.467, 6.667], [2.329, 9.219, 5.693], [4.128, 4.261, 0.651], [2.538, 7.83, 2.96], [6.785, 4.328, 4.487], [5.72, 4.57, 7.279], [2.989, 9.327, 3.974], [1.655, 0.48, 4.389], [6.477, 1.868, 6.467], [5.035, 1.901, 3.733], [0.818, 8.597, 6.634], [7.869, 3.328, 0.88], [7.113, 4.64, 6.163], [1.197, 3.952, 9.15], [5.327, 5.453, 0.253], [0.277, 3.279, 7.759], [4.215, 4.446, 5.731], [0.163, 5.118, 0.262], [2.952, 7.272, 9.78], [6.515, 8.63, 1.037], [0.374, 2.191, 1.759], [3.535, 8.932, 0.343], [3.709, 5.893, 0.672], [1.615, 7.188, 5.807], [0.852, 0.348, 5.929], [4.89, 6.385, 1.696], [8.528, 1.836, 1.393], [0.07, 1.299, 0.171], [9.644, 9.164, 2.971], [4.814, 9.22, 1.432], [9.72, 0.388, 4.442], [7.13, 3.356, 7.277], [2.226, 6.519, 4.289], [5.735, 5.485, 5.569], [4.215, 3.49, 7.238], [1.176, 2.195, 8.743], [3.13, 7.835, 4.763], [0.68, 3.89, 1.469], [4.765, 0.976, 2.198], [5.17, 9.218, 9.488], [4.128, 6.51, 8.71], [1.439, 2.521, 0.544], [5.738, 5.878, 8.41], [5.633, 2.811, 7.854], [7.566, 3.074, 5.634], [0.895, 8.096, 2.233], [1.126, 6.652, 3.026], [5.066, 4.817, 4.165], [3.898, 8.235, 8.68], [0.521, 6.337, 4.614], [6.798, 8.57, 9.086], [6.178, 7.202, 5.492], [9.31, 1.875, 8.344], [4.948, 1.47, 5.304], [6.529, 2.2, 4.545], [1.69, 9.464, 2.821], [6.555, 6.665, 1.439], [5.507, 7.8, 8.21], [8.952, 3.222, 2.274], [9.479, 7.572, 5.604], [5.665, 3.393, 3.488], [7.606, 7.411, 0.219], [7.063, 7.009, 8.387], [9.107, 9.258, 5.926], [8.241, 4.69, 9.647], [6.987, 5.799, 9.618], [8.393, 3.355, 8.362]], "H": [[3.773, 1.569, 1.803], [3.082, 3.502, 3.453], [7.484, 9.479, 8.492], [8.178, 5.27, 6.357], [2.086, 1.622, 8.232], [9.1, 1.454, 4.276], [2.775, 5.492, 4.207], [7.209, 1.318, 9.378], [1.953, 0.403, 1.96], [7.234, 1.42, 3.982], [3.149, 5.075, 5.939], [4.743, 5.632, 3.282], [0.782, 8.092, 1.061], [1.167, 5.785, 2.274], [8.723, 3.227, 3.452], [7.621, 4.975, 3.81], [8.992, 1.026, 7.586], [5.77, 1.48, 1.505], [2.173, 4.565, 8.931], [8.759, 7.528, 0.497], [0.852, 3.287, 4.631], [2.535, 2.242, 0.867], [5.644, 2.535, 9.004], [8.987, 9.596, 2.108], [0.264, 0.126, 0.196], [1.529, 4.239, 2.219], [0.959, 1.366, 6.491], [9.609, 5.649, 7.745], [2.513, 2.552, 5.814], [8.714, 2.855, 5.485], [0.6, 3.401, 6.623], [7.811, 1.13, 1.999], [5.247, 0.512, 9.058], [7.57, 8.986, 4.07], [0.13, 5.224, 4.808], [1.822, 7.244, 9.443], [6.637, 3.376, 0.848], [0.858, 8.53, 7.823], [0.585, 6.204, 0.371], [2.733, 9.797, 0.26], [3.343, 3.815, 7.944], [3.144, 8.73, 7.852], [3.695, 3.532, 9.639], [2.161, 1.609, 4.285], [7.229, 9.364, 1.62]], "Si": [[4.033, 9.747, 6.622], [0.721, 2.231, 3.627], [7.827, 6.89, 6.547], [7.23, 9.787, 6.744], [8.122, 6.153, 2.511], [3.165, 6.437, 6.948], [5.565, 8.33, 4.058], [5.252, 3.115, 1.65]]}}, "run_times": ["melt and quenches on learned NEPs in LAMMPS, and an anneal on PET-MAD-S 1.6, 6 runs (129 to 132 atoms): 6,360 to 11,001 s each on 4 vCPUs (AMD EPYC, Intel Xeon).", "r²SCAN+rVV10 relaxation in VASP, 6 runs (129 to 132 atoms): 444 to 941 s each on 16 vCPUs (AMD EPYC, Intel Xeon).", "r²SCAN response to a field in VASP, 4 runs (130 to 132 atoms): 635 to 1,255 s each on 16 vCPUs (AMD EPYC).", "r²SCAN+rVV10 force constants in VASP, 4 runs (130 to 132 atoms): 451 to 793 s each on 16 vCPUs (AMD EPYC, Intel Xeon).", "r²SCAN+rVV10 elastic constants in VASP, with no result: 749 s on 16 vCPUs (AMD EPYC).", "HSE06 levels in VASP, 4 runs (130 to 132 atoms): 36 to 74 s each on 16 vCPUs (AMD EPYC, Intel Xeon).", "r²SCAN optical spectrum in VASP, 4 runs (130 to 132 atoms): 183 to 390 s each on 16 vCPUs (AMD EPYC).", "r²SCAN+rVV10 elastic constants in VASP, 5 runs (129 to 132 atoms): 695 to 1,618 s each on 16 vCPUs (AMD EPYC)."]}